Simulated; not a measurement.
{"material": "amorphous Mg₀.₇Y₀.₃O₀.₈₄N₀.₂₁ on 4H-SiC", "family": "amorphous insulators on GaN and silicon carbide", "design": {"channel": "4H-SiC", "host": "Mg", "guest": "Y", "share": 0.3, "nitrogen": 0.2}, "what": "one cell of amorphous Mg₀.₇Y₀.₃O₀.₈₄N₀.₂₁", "formula": "Mg42Y18N12O51", "method": "Quenched from the melt with the learned potential PET-MAD, which also gave the vibrations, and relaxed with its cell in r²SCAN (our DFT code). The gap with vibrations is from one snapshot, so its difference from the gap at rest is noisy. A gap is at Γ. It passes over one filled level for every 20 anions, and up to as many empty ones that are spread over fewer than ten atoms. The optical permittivity is from r²SCAN in VASP.", "check_against_measurements": {"summary": "Barriers for holes were compared with 18 photoemission values from three groups, mostly of simple oxides on GaN. A change of insulator within one group's values was 0.63 eV off, against 1.03 eV for predicting no change, but among the metal oxides alone it was hardly better than predicting no change. Barriers for electrons failed the same check (1.6 eV off, no better than no change), and oxynitrides, the interface's own dipole and the other properties are unchecked.", "properties": {"barrier for holes": {"bar": "missed, with an error in a change of 0.63 eV, where 0.5 was allowed and predicting no change gives 1.03", "least_change_taken_as_resolved": "0.65 eV"}}, "failed": {"barrier for electrons": "an error in a change of 1.63 eV, against a bar of 0.50 and 1.60 for predicting no change"}}, "known_limit": "Against 12 measured cases on GaN and SiC, ten of this method's conduction edges were within about 0.8 eV, as often high as low. MgO's was about 3 eV too low, and that of an oxide of Al and Ti 1.5 eV too high. So a change in the barrier for electrons between insulators was no better than predicting none.", "caveats": ["By our own rule, a cell is partly crystallised if its cations' strongest Bragg peak is over half a perfect crystal's. Glassy ones have 0.15 to 0.4 of it, and some lie between.", "The hybrid's gaps of these glasses can miss those of real films by about 2 eV either way. Silica's is 9.9 eV against a measured 8.9 (Afanas'ev and Stesmans, 2000), and MgO's barriers on GaN are 2.3 eV for holes and 0.1 for electrons, against a measured 1.2 and 2.8 (Supardan and colleagues, 2019)."], "quench_ps": 14.1, "partly_crystallised": false, "density_g_cm3": 3.791, "optical_permittivity_zz": 3.791, "gap_ev": {"r2scan": 2.676, "hse06": 3.423, "dielectric_dependent_pbe0": 4.251, "dielectric_dependent_pbe0_with_vibrations": 4.171}, "cations": {"Mg": {"anions_around": 4.333, "median_bond_angstrom": 2.046}, "Y": {"anions_around": 6.111, "median_bond_angstrom": 2.319}}, "largest_force_left_ev_angstrom": 0.031, "structure_from_learned_potential": {"lattice_angstrom": [[11.656, 0.0, 0.0], [0.0, 11.656, 0.0], [0.0, 0.0, 11.656]], "sites_fractional": [["Mg", 0.2139, 0.2622, 0.4331], ["Mg", 0.2701, 0.6359, 0.2823], ["O", 0.8595, 0.7801, 0.5364], ["Mg", 0.438, 0.625, 0.4519], ["N", 0.3418, 0.0252, 0.7667], ["O", 0.7872, 0.5496, 0.9234], ["O", 0.7024, 0.1787, 0.4142], ["Mg", 0.7064, 0.3993, 0.9259], ["Mg", 0.7642, 0.3227, 0.4899], ["O", 0.6987, 0.6091, 0.6824], ["Mg", 0.1886, 0.9628, 0.6836], ["O", 0.7576, 0.0961, 0.1755], ["Mg", 0.1733, 0.7486, 0.5343], ["N", 0.9379, 0.0351, 0.0074], ["N", 0.4755, 0.771, 0.8042], ["N", 0.1889, 0.1286, 0.559], ["Mg", 0.0984, 0.5364, 0.7175], ["Y", 0.448, 0.9055, 0.6433], ["N", 0.5616, 0.6558, 0.017], ["Mg", 0.1466, 0.2457, 0.6947], ["O", 0.3994, 0.9631, 0.3143], ["O", 0.0045, 0.1204, 0.7453], ["Y", 0.4716, 0.3501, 0.0208], ["O", 0.9983, 0.4901, 0.0551], ["Y", 0.3855, 0.6595, 0.9428], ["Mg", 0.5602, 0.8257, 0.054], ["O", 0.6647, 0.6791, 0.3813], ["O", 0.4346, 0.6616, 0.2828], ["Mg", 0.943, 0.6413, 0.4907], ["O", 0.5052, 0.1831, 0.2561], ["O", 0.0788, 0.3582, 0.3772], ["Mg", 0.9552, 0.7681, 0.9099], ["Mg", 0.8179, 0.4966, 0.645], ["Y", 0.6776, 0.7503, 0.5587], ["Y", 0.5839, 0.588, 0.1876], ["Mg", 0.9421, 0.7877, 0.6822], ["O", 0.9547, 0.4334, 0.7207], ["O", 0.9507, 0.6774, 0.3323], ["Mg", 0.0098, 0.3928, 0.537], ["Mg", 0.332, 0.1468, 0.8899], ["O", 0.8716, 0.0238, 0.4873], ["O", 0.6739, 0.282, 0.0465], ["Y", 0.8577, 0.2487, 0.7402], ["Mg", 0.2351, 0.8843, 0.0721], ["O", 0.3381, 0.4789, 0.9616], ["Mg", 0.1721, 0.7406, 0.7999], ["Y", 0.8719, 0.2252, 0.0776], ["Mg", 0.362, 0.1417, 0.6256], ["O", 0.4682, 0.1585, 0.9846], ["Y", 0.6933, 0.0577, 0.5659], ["N", 0.5463, 0.4013, 0.843], ["O", 0.166, 0.4028, 0.6171], ["Y", 0.9779, 0.4832, 0.2708], ["Mg", 0.6323, 0.1337, 0.9564], ["O", 0.4854, 0.7726, 0.5121], ["Mg", 0.388, 0.3093, 0.268], ["O", 0.3436, 0.3726, 0.415], ["O", 0.0546, 0.107, 0.2893], ["O", 0.2619, 0.5922, 0.7682], ["Mg", 0.5858, 0.4859, 0.6902], ["Mg", 0.1724, 0.1898, 0.1804], ["Mg", 0.9638, 0.2305, 0.3592], ["O", 0.039, 0.6253, 0.8613], ["Mg", 0.7949, 0.7403, 0.2778], ["O", 0.1382, 0.6102, 0.1924], ["Mg", 0.0944, 0.6363, 0.0293], ["Mg", 0.417, 0.9208, 0.8886], ["O", 0.8623, 0.3202, 0.9099], ["O", 0.8654, 0.317, 0.2497], ["Y", 0.2085, 0.0033, 0.3719], ["O", 0.7113, 0.3591, 0.6527], ["N", 0.8185, 0.8327, 0.8292], ["O", 0.2695, 0.8086, 0.6567], ["O", 0.6393, 0.9032, 0.6557], ["N", 0.8718, 0.4856, 0.4766], ["O", 0.0577, 0.8743, 0.7819], ["O", 0.7792, 0.5621, 0.2144], ["O", 0.6454, 0.9526, 0.4041], ["O", 0.1, 0.8947, 0.4896], ["O", 0.061, 0.2515, 0.0703], ["Y", 0.3531, 0.4164, 0.7667], ["Mg", 0.2735, 0.4838, 0.5186], ["O", 0.2586, 0.6336, 0.4466], ["Y", 0.3971, 0.0706, 0.1447], ["Mg", 0.9424, 0.8843, 0.43], ["Mg", 0.0222, 0.9922, 0.1723], ["O", 0.4916, 0.068, 0.5479], ["O", 0.9228, 0.2461, 0.5395], ["Y", 0.7912, 0.9338, 0.0847], ["Mg", 0.6873, 0.9496, 0.8082], ["O", 0.2136, 0.75, 0.9709], ["O", 0.4439, 0.2845, 0.6484], ["O", 0.6633, 0.8113, 0.1849], ["O", 0.9458, 0.7364, 0.0733], ["O", 0.1458, 0.8805, 0.2189], ["Y", 0.1806, 0.3874, 0.0126], ["O", 0.8876, 0.8992, 0.2617], ["Y", 0.0963, 0.1257, 0.9368], ["Y", 0.5291, 0.8291, 0.3291], ["Mg", 0.0387, 0.7537, 0.2193], ["Mg", 0.0057, 0.0956, 0.5634], ["O", 0.4069, 0.8882, 0.0565], ["N", 0.2258, 0.0606, 0.0535], ["Mg", 0.9267, 0.9828, 0.8316], ["N", 0.7031, 0.1266, 0.7711], ["Mg", 0.5862, 0.2599, 0.7369], ["O", 0.2794, 0.1667, 0.3068], ["Mg", 0.4864, 0.3744, 0.505], ["Mg", 0.7785, 0.0337, 0.3338], ["Mg", 0.383, 0.6729, 0.6796], ["Mg", 0.516, 0.0781, 0.3849], ["N", 0.4391, 0.5235, 0.5972], ["O", 0.0512, 0.6656, 0.6173], ["O", 0.63, 0.4021, 0.4086], ["O", 0.6333, 0.959, 0.9712], ["O", 0.301, 0.3036, 0.1231], ["Mg", 0.8538, 0.5912, 0.0693], ["N", 0.2177, 0.2794, 0.8526], ["Y", 0.6711, 0.6869, 0.857], ["O", 0.5199, 0.4132, 0.1896], ["Mg", 0.7354, 0.528, 0.3825], ["Mg", 0.9372, 0.4769, 0.8878], ["Y", 0.661, 0.2812, 0.2499]]}, "structure_after_r2scan": {"lattice_angstrom": [[11.522, 0.073, 0.186], [0.073, 11.781, 0.088], [0.186, 0.088, 11.639]], "sites_fractional": [["Mg", 0.2149, 0.261, 0.4414], ["Mg", 0.2563, 0.671, 0.2851], ["O", 0.8603, 0.7824, 0.5294], ["Mg", 0.4364, 0.6316, 0.4473], ["N", 0.3177, 0.0149, 0.7743], ["O", 0.7886, 0.554, 0.9213], ["O", 0.6922, 0.1833, 0.4157], ["Mg", 0.7053, 0.4068, 0.9274], ["Mg", 0.7658, 0.3267, 0.4839], ["O", 0.7004, 0.6146, 0.6772], ["Mg", 0.1761, 0.959, 0.6757], ["O", 0.7699, 0.0996, 0.1808], ["Mg", 0.1709, 0.7515, 0.5335], ["N", 0.9453, 0.0386, 0.002], ["N", 0.4689, 0.761, 0.7999], ["N", 0.1878, 0.1269, 0.5585], ["Mg", 0.0964, 0.5381, 0.7107], ["Y", 0.4435, 0.9023, 0.6544], ["N", 0.5643, 0.6659, 0.0184], ["Mg", 0.1427, 0.2381, 0.6988], ["O", 0.404, 0.9695, 0.3103], ["O", 0.0034, 0.1183, 0.7406], ["Y", 0.4675, 0.3479, 0.0227], ["O", 0.999, 0.4848, 0.0511], ["Y", 0.3955, 0.6449, 0.9395], ["Mg", 0.5622, 0.8375, 0.0505], ["O", 0.6634, 0.6822, 0.3818], ["O", 0.4311, 0.6747, 0.2812], ["Mg", 0.9424, 0.6416, 0.4862], ["O", 0.5074, 0.1838, 0.2463], ["O", 0.084, 0.3533, 0.3702], ["Mg", 0.9578, 0.7675, 0.9042], ["Mg", 0.8166, 0.4965, 0.6399], ["Y", 0.6765, 0.7594, 0.5554], ["Y", 0.5795, 0.5911, 0.188], ["Mg", 0.9409, 0.7939, 0.6758], ["O", 0.9532, 0.435, 0.7158], ["O", 0.9449, 0.6671, 0.325], ["Mg", 0.011, 0.3917, 0.5342], ["Mg", 0.3642, 0.1635, 0.8411], ["O", 0.8649, 0.0266, 0.4904], ["O", 0.6708, 0.2823, 0.0436], ["Y", 0.8584, 0.2479, 0.7382], ["Mg", 0.2485, 0.8673, 0.1066], ["O", 0.3273, 0.4726, 0.9615], ["Mg", 0.1756, 0.7369, 0.7971], ["Y", 0.8761, 0.2257, 0.0707], ["Mg", 0.3526, 0.1343, 0.6162], ["O", 0.464, 0.1648, 0.9724], ["Y", 0.685, 0.0628, 0.57], ["N", 0.5448, 0.4153, 0.845], ["O", 0.167, 0.3972, 0.6139], ["Y", 0.985, 0.4834, 0.2652], ["Mg", 0.6316, 0.1365, 0.9538], ["O", 0.4806, 0.7738, 0.5165], ["Mg", 0.3851, 0.3058, 0.2689], ["O", 0.3529, 0.3608, 0.4234], ["O", 0.0484, 0.0997, 0.3081], ["O", 0.2592, 0.5881, 0.7593], ["Mg", 0.5842, 0.4956, 0.69], ["Mg", 0.1656, 0.1901, 0.1993], ["Mg", 0.9624, 0.2345, 0.3592], ["O", 0.0446, 0.6246, 0.8613], ["Mg", 0.7945, 0.7402, 0.2731], ["O", 0.1406, 0.6013, 0.189], ["Mg", 0.101, 0.6317, 0.0268], ["Mg", 0.3617, 0.8922, 0.8935], ["O", 0.8603, 0.3235, 0.9054], ["O", 0.8666, 0.3175, 0.2467], ["Y", 0.2141, 0.0028, 0.3736], ["O", 0.7034, 0.3631, 0.645], ["N", 0.8193, 0.8347, 0.8263], ["O", 0.2673, 0.8065, 0.6536], ["O", 0.6368, 0.9068, 0.6625], ["N", 0.875, 0.4849, 0.4728], ["O", 0.0575, 0.8685, 0.7828], ["O", 0.7754, 0.5652, 0.2083], ["O", 0.6481, 0.9518, 0.4058], ["O", 0.0942, 0.9051, 0.5078], ["O", 0.0639, 0.2381, 0.0767], ["Y", 0.3444, 0.4153, 0.7706], ["Mg", 0.2783, 0.4809, 0.5159], ["O", 0.2578, 0.6326, 0.4498], ["Y", 0.3899, 0.0783, 0.1386], ["Mg", 0.9436, 0.893, 0.4307], ["Mg", 0.0265, 0.0049, 0.1725], ["O", 0.4863, 0.0646, 0.5458], ["O", 0.9221, 0.2469, 0.5366], ["Y", 0.7981, 0.9399, 0.0879], ["Mg", 0.6906, 0.9561, 0.8117], ["O", 0.2327, 0.7599, 0.9673], ["O", 0.4264, 0.2537, 0.6991], ["O", 0.6668, 0.8184, 0.1831], ["O", 0.9534, 0.7341, 0.069], ["O", 0.1793, 0.8278, 0.26], ["Y", 0.1737, 0.3761, 0.0151], ["O", 0.9062, 0.8944, 0.2581], ["Y", 0.1247, 0.106, 0.9477], ["Y", 0.5309, 0.8343, 0.3283], ["Mg", 0.0348, 0.7532, 0.2187], ["Mg", 0.006, 0.0937, 0.5567], ["O", 0.4088, 0.9022, 0.0562], ["N", 0.1993, 0.0345, 0.1082], ["Mg", 0.9337, 0.9851, 0.8328], ["N", 0.7001, 0.1329, 0.7709], ["Mg", 0.5875, 0.2705, 0.7439], ["O", 0.2799, 0.1679, 0.3154], ["Mg", 0.5002, 0.3866, 0.4914], ["Mg", 0.7786, 0.0422, 0.3396], ["Mg", 0.3816, 0.6705, 0.6704], ["Mg", 0.5167, 0.0813, 0.3805], ["N", 0.4423, 0.5183, 0.5905], ["O", 0.0464, 0.6665, 0.6134], ["O", 0.6382, 0.4083, 0.3951], ["O", 0.6474, 0.9692, 0.9777], ["O", 0.2998, 0.2884, 0.1236], ["Mg", 0.8565, 0.593, 0.065], ["N", 0.2141, 0.2728, 0.8561], ["Y", 0.6741, 0.6926, 0.8522], ["O", 0.5132, 0.4176, 0.1869], ["Mg", 0.7422, 0.5341, 0.377], ["Mg", 0.9379, 0.4762, 0.8836], ["Y", 0.6623, 0.2854, 0.2448]]}, "run_times": ["r²SCAN and HSE06 on the channel's crystal in our DFT code (8 atoms): 8 s on 16 vCPUs (Intel Xeon).", "melt, quench and vibrations of the glass with PET-MAD, 6 runs (123 atoms): 876 to 2,279 s each on 4 vCPUs (AMD EPYC, Intel Xeon).", "r²SCAN relaxation of the glass in our DFT code, 6 runs (123 atoms): 94 to 448 s each on 16 vCPUs (AMD EPYC, Intel Xeon).", "levels of the glass in our DFT code, once with HSE06 and twice with dielectric-dependent PBE0, 6 runs (123 atoms): 321 to 802 s each on 16 vCPUs (AMD EPYC, Intel Xeon).", "melt and quench of the insulator on the channel with PET-MAD, 10 runs (295 atoms): 813 to 1,459 s each on 16 vCPUs (AMD EPYC, Intel Xeon).", "r²SCAN relaxation of the stack in our DFT code, 10 runs (391 atoms): 237 to 589 s each on 16 vCPUs (AMD EPYC, Intel Xeon)."]}